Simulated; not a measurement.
{"formula": "RbHoSe2", "space_group": "R-3m", "property": "lattice thermal conductivity", "of": {"temperature_K": 600}, "method": {"name": "the phonons' Boltzmann equation with three-phonon, four-phonon and isotope scattering, and wave-like tunnelling between branches, on forces from r²SCAN+rVV10", "program": "Our DFT code, phono3py 4.13 and FourPhonon 1.3, with our own scripts for the force constants", "known_error": "In our test of r²SCAN near 300 K on 44 crystals that are bonded in three dimensions, it lay typically 13% above single crystals' measured values and 50% above polycrystals', and one in ten was off by a factor of 2."}, "notes": ["The conductivity is a mean over directions, for the perfect lattice as it is at 0 K, whether or not that survives to this temperature.", "The force constants were fitted to the forces in 108 randomly displaced supercells, with Born charges found by perturbation theory in our DFT code with r²SCAN.", "The strongest bonds set the cubic forces' share, which says little of a loosely held atom.", "The carriers' medians are weighted by the heat that each mode carries, and that of the free path needn't be the product of the other two. These medians follow whichever modes still carry the heat, so more scattering can raise them.", "Branches are counted from the lowest at each wavevector.", "The phonons' mesh has 3,969 wavevectors, and a listed mode's share of the heat is that of all its equivalent wavevectors together. The modes nearest Γ also stand for the longer waves that the mesh misses, so their shares, and those of the lowest frequencies, depend on the mesh.", "Tunnelling between branches is in the conductivity, and is left out of the shares of the heat and of the medians.", "The 4f levels of Ho, which scatter phonons and hold heat in a real crystal, are left out.", "Wavevectors q are in the reciprocal axes of the conventional cell.", "Our tests of these vibrations against measurement had no crystal with a partly filled 4f shell in the core.", "The remaining notes are on the crystal's structure and ground state.", "Ho is calculated as trivalent, with its 4f electrons held in the core, so their moment and levels are left out. Its PAW file is pslibrary's, regenerated with an added f projector that was set by agreement with VASP.", "The gap in r²SCAN+rVV10 is usually too narrow, but the 4f levels that are left out, above all Pr's and Tb's, can really lie inside a wide gap, and make the real one narrower still."], "caution": "Some of these results are doubtful; see the notes after them.", "structure": {"cell": {"a": 4.168, "c": 23.672}, "sites": [["Rb", "3a", 0, 0, 0], ["Ho", "3b", 0, 0, 0.5], ["Se", "6c", 0, 0, 0.2321]], "relaxed_in": "r²SCAN+rVV10", "starting_structure": "a measured one from the Crystallography Open Database"}, "values": {"conductivity_W_per_m_K": 1.6, "conductivity_by_axis_W_per_m_K": {"a": 1.9, "b": 1.9, "c": 1.1}, "isotopically_pure_conductivity_W_per_m_K": 1.6, "conductivity_in_100_nm_grains_W_per_m_K": 1.4, "conductivity_by_axis_within_one_100_nm_grain_W_per_m_K": {"a": 1.6, "b": 1.6, "c": 0.89}, "frequency_below_which_heat_is_carried_in_100_nm_grains_cm-1": {"50%": 56, "90%": 110}, "percent_of_heat_by_the_lowest_three_branches_in_100_nm_grains": 76, "lattice_thermal_diffusivity_mm2_per_s": 1.2, "isochoric_heat_capacity_MJ_per_m3_K": 1.39, "heat_carriers": {"median_free_path_nm": 8.7, "median_speed_km_per_s": 1.8, "median_lifetime_ps": 5.0, "percent_of_heat_capacity_that_carries_half_the_heat": 4.3}, "frequency_below_which_heat_is_carried_cm-1": {"50%": 51, "90%": 103}, "percent_of_heat_by_frequency_cm-1": {"0 to 20": 15, "20 to 40": 18, "40 to 60": 29, "60 to 80": 19, "80 to 100": 7, "100 to 120": 4, "120 to 140": 1, "140 to 160": 3, "over 160": 4}, "percent_of_heat_by_branch": {"1": 30, "2": 28, "3": 21, "4": 3, "5": 7, "6": 4, "7 to 12": 7}, "modes_that_carry_the_most_heat": [{"branch": 1, "at": "q = (0, 1/21, 1/3)", "equivalent_wavevectors": 6, "frequency_cm-1": 14, "speed_km_per_s": 2.2, "lifetime_ps": 68, "percent_of_heat": 1.9}, {"branch": 2, "at": "q = (1/21, 0, 1/3)", "equivalent_wavevectors": 6, "frequency_cm-1": 14, "speed_km_per_s": 2.2, "lifetime_ps": 67, "percent_of_heat": 1.9}, {"branch": 3, "at": "q = (1/21, 0, 0)", "equivalent_wavevectors": 6, "frequency_cm-1": 17, "speed_km_per_s": 3.9, "lifetime_ps": 20, "percent_of_heat": 1.8}, {"branch": 3, "at": "q = (0, 0, 1/3)", "equivalent_wavevectors": 2, "frequency_cm-1": 17, "speed_km_per_s": 3.6, "lifetime_ps": 52, "percent_of_heat": 1.6}, {"branch": 2, "at": "q = (1/21, 0, 0)", "equivalent_wavevectors": 6, "frequency_cm-1": 10, "speed_km_per_s": 2.4, "lifetime_ps": 43, "percent_of_heat": 1.5}, {"branch": 1, "at": "q = (1/21, 0, 1/3)", "equivalent_wavevectors": 6, "frequency_cm-1": 12, "speed_km_per_s": 1.8, "lifetime_ps": 67, "percent_of_heat": 1.2}, {"branch": 3, "at": "q = (0, 1/21, 1/3)", "equivalent_wavevectors": 6, "frequency_cm-1": 22, "speed_km_per_s": 3.4, "lifetime_ps": 14, "percent_of_heat": 0.9}, {"branch": 3, "at": "q = (2/21, 1/21, 0)", "equivalent_wavevectors": 12, "frequency_cm-1": 44, "speed_km_per_s": 3.5, "lifetime_ps": 8.7, "percent_of_heat": 0.9}], "heat_capacity_weighted_anharmonic_linewidth_percent_of_frequency": 2.8, "cubic_forces_at_classical_thermal_displacements_percent_of_harmonic": 29, "four_phonon_percent_of_heat_carrying_phonons_scattering": 15, "tunnelling_percent_of_conductivity": 6}, "ground_state": {"method": "r²SCAN+rVV10", "program": "our DFT code", "energy_above_hull_meV_per_atom": 0, "magnetic_order_without_4f_moments": "none"}, "notes_on_the_results": {"notes": ["The conductivity would be 20% higher without four-phonon scattering, and 2% lower in the relaxation-time approximation.", "Our own correction for the longest sound waves, which phono3py's mesh samples poorly, gives 5% of the conductivity.", "The grains' walls are taken to scatter every phonon. The conductivity in grains includes 0.10 W/(m K) of tunnelling, which was calculated again with the walls' scattering added to the modes' widths. The values by axis within one grain include tunnelling.", "Tunnelling isn't calculated again for the mean values without four-phonon scattering and with one isotope of each element, but is held at 0.09 W/(m K).", "By the fitted force constants, the lowest optical mode at Γ is 72 cm⁻¹, moving the atoms mostly perpendicular to c, with 75% of its kinetic energy on Rb and 23% on Ho; and the lowest mode of the waves that double the cell, at q = (0, 0, 3/2), is 34 cm⁻¹, moving the atoms mostly perpendicular to c, with 60% of its kinetic energy on Ho and 40% on Se. Under 40 cm⁻¹ the fit can be off by tens of cm⁻¹, and can hide a weak instability. A mode can be low because its atoms are heavy, so these shares needn't show which atom is held most loosely.", "A separate calculation of its harmonic spectrum, by frozen waves, found no imaginary mode at its own wavevectors."]}, "run_times": {"this_property": ["Drawing of randomly displaced supercells: 1 s on 4 vCPUs (AMD EPYC).", "Our DFT code, r²SCAN+rVV10 single point, 60 runs: from 10 s (32 atoms, 2×2×2 k-mesh) to 46 s (32 atoms, 24 k-points) on 16 vCPUs (AMD EPYC), summing to 15 min.", "Our DFT code, r²SCAN+rVV10 single point, 52 runs: from 13 s (16 atoms, 2×2×2 k-mesh) to 33 s (24 atoms, 9 k-points) on 4 vCPUs (AMD EPYC), summing to 20 min.", "Our DFT code, r²SCAN DFPT permittivity and Born charges with their ground state (4 atoms, 100 k-points, 240-point k-mesh for the field's response in a reduced basis, 1,920-point k-mesh for the sum of the electric susceptibility): 3.0 min on 4 vCPUs (AMD EPYC).", "phono3py and FourPhonon, phonon Boltzmann transport with three-phonon scattering and randomly sampled four-phonon processes, after a fit of force constants to given forces (4 atoms, 3,969 three-phonon q-points): 3.0 min on 16 vCPUs (Intel Xeon).", "Together these used 6.4 vCPU-hours."]}}